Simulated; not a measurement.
{"formula": "Rb3TaTeSe3", "space_group": "R3m", "property": "Bader charges", "method": {"name": "r²SCAN+rVV10, with Bader's analysis of the density", "program": "our DFT code", "known_error": "In our tests on over 100 crystals, our DFT code's and VASP's mean charges of an element differed by 0.01 e in the median, and by about 0.3 e at most, in perchlorates, where our DFT code's match a calculation with all the electrons."}, "notes": ["A Bader charge is not an oxidation state: in a salt it's usually smaller, and in an alloy it also counts how the atoms share the space.", "Our own script averages the atoms' charges, and gives any maximum of the density on a bond between two like atoms of a non-metal or metalloid to those atoms.", "The values leave out spin–orbit coupling.", "The remaining notes are on the crystal's structure and ground state.", "The gap in r²SCAN+rVV10 is typically 20 to 30% too narrow, by our tests.", "With spin–orbit coupling a gap in r²SCAN+rVV10 is usually too narrow, so it needn't be nearer the real one than the gap without."], "values": {"mean_charges_e": {"Rb": 0.8, "Ta": 1.77, "Te": -1.07, "Se": -1.04}, "mean_basin_volumes_Å3": {"Rb": 29.9, "Ta": 16.9, "Te": 52.0, "Se": 44.0}}, "structure": {"cell": {"a": 11.108, "c": 8.18}, "sites": [["Rb", "9b", 0.1471, 0.8529, 0], ["Ta", "3a", 0, 0, 0.6173], ["Te", "3a", 0, 0, 0.2903], ["Se", "9b", 0.217, 0.783, 0.3864]], "relaxed_in": "r²SCAN+rVV10", "starting_structure": "a calculated one from the Open Quantum Materials Database"}, "ground_state": {"method": "r²SCAN+rVV10", "program": "our DFT code", "energy_above_hull_meV_per_atom": 32, "magnetic_order": "none"}, "run_times": {"this_property": ["Our DFT code, r²SCAN+rVV10 single point with Bader charges (8 atoms, 175 k-points): 44 s on 4 vCPUs (Intel Xeon)."]}}